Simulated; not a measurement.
{"formula": "CsCl", "space_group": "Pm-3m", "property": "an insulator's quasiparticle gap, with spin–orbit coupling", "method": {"name": "G₀W₀ with spin–orbit coupling, starting from the crystal as relaxed in r²SCAN+rVV10", "program": "dft", "run_in": "G₀W₀ with spin–orbit coupling", "as_run": ["G₀W₀ from r²SCAN, by the DFT code, on the structure that r²SCAN+rVV10 relaxed in the DFT code, with the screening's full dependence on frequency and without phonons. Each band edge is then moved as spin–orbit coupling moves it in r²SCAN."], "by_quantity": ["band gap, least direct gap: G₀W₀ from r²SCAN, plus r²SCAN's shift by spin–orbit coupling"], "in_general": "One step of many-body perturbation theory corrects the band edges, usually r²SCAN's. With elements beyond Ni, each then moves as spin–orbit coupling moves it in r²SCAN. Excitons and phonons are left out. On 23 heavy-atom crystals it missed measured gaps by 0.2 eV on average and 0.9 at worst, mostly too wide. Beyond those, CsF's was 0.8 too narrow. Copper's filled d levels make gaps about 1 eV too narrow, probably partly because our basis is incomplete. The DFT code calculates the quasiparticle levels, and r²SCAN's with and without the coupling. Our own scripts extrapolate the first in plane waves and k-points, interpolate them onto the crystal's denser bands, and add the coupling's effect.", "caveats": ["No parameter was fitted to measurement, but r²SCAN is G₀W₀'s usual start here because it came nearest to measured gaps in tests, which may have included this crystal."]}, "notes": ["G₀W₀ from r²SCAN, by the DFT code, on the structure that r²SCAN+rVV10 relaxed in the DFT code, with the screening's full dependence on frequency and without phonons. Each band edge is then moved as spin–orbit coupling moves it in r²SCAN.", "G₀W₀'s conduction bottom may be another state than r²SCAN's. So any part of the coupling's effect that comes from lowering that bottom, and not from raising the valence top, may not apply."], "values": {"band_gap_by_G₀W₀_plus_r²SCAN's_shift_by_spin–orbit_coupling_in_eV": 8.34, "least_direct_gap_by_G₀W₀_plus_r²SCAN's_shift_by_spin–orbit_coupling_in_eV": 8.34, "excess_of_the_least_direct_gap_over_the_band_gap_by_G₀W₀_plus_r²SCAN's_shift_by_spin–orbit_coupling_in_eV": 0}, "structure": {"cell": {"a": 4.085}, "sites": [["Cs", "1a", 0, 0, 0], ["Cl", "1b", 0.5, 0.5, 0.5]], "relaxed_in": "r²SCAN+rVV10", "starting_structure": "a measured one from the Crystallography Open Database"}, "notes_on_the_results": {"notes": ["Band gap in G₀W₀, with spin–orbit coupling: 8.34 eV, direct, at Γ. Without the coupling the band gap is 8.40 eV. The steps and the error that follow are of that gap.", "In r²SCAN without rVV10, G₀W₀'s two edge states lie 6.22 eV apart. With bare exact exchange in place of r²SCAN's exchange and correlation they would lie 13.9 eV apart, so screening takes back 5.5 eV. The quasiparticles' weights Z are 0.81 at the top and 0.87 at the bottom. G₀W₀ changes the order of the bands at the bottom's k-point: in r²SCAN another state there starts 0.35 eV lower, but G₀W₀ lifts it further.", "Convergence: 128 k-points, with the screening and the empty bands cut off at 100 eV, give an unconverged 8.07 eV. Extrapolating the mesh, from 32 and 128 points, changes that by +0.01 eV. Extrapolating the basis, by runs with harder PAW files and cutoffs of up to 600 eV on a coarser mesh, changes it by +0.32 eV. The numerical error is about ±0.06 eV, mostly from the basis."], "on_the_method": {"caveats": ["The numerical error is about ±0.06 eV, mostly from the basis."], "uncertainty_of_the_calculation": {"band gap": "0.06 eV"}}}, "run_times": {"this_calculation": ["G₀W₀@r²SCAN quasiparticle energies with their ground state, 5 runs (2 atoms): from 7 s (2×2×2 k-mesh, 163 bands, 100 eV screening cutoff) to 7.4 min (2×2×2 k-mesh, 1,246 bands, 400 eV screening cutoff) on 4 vCPUs (Intel Xeon), summing to 10 min.", "G₀W₀@r²SCAN quasiparticle energies with their ground state (2 atoms, 2×2×2 k-mesh, 2,283 bands, 600 eV screening cutoff): 4.5 min on 16 vCPUs (Intel Xeon).", "r²SCAN+rVV10 single point with band energies (2 atoms, 128 k-points, bands at 10 k-points): 2 s on 4 vCPUs (Intel Xeon).", "r²SCAN single point, 2 runs (2 atoms): 3 s (128 k-points) and 4 s (9×9×9 k-mesh) on 4 vCPUs (Intel Xeon).", "r²SCAN single point with band energies, 2 runs (2 atoms, 128 k-points): 1 s (bands at 2 k-points) and 2 s (bands at 48 k-points) on 4 vCPUs (Intel Xeon).", "r²SCAN+SOC single point with band energies (2 atoms, 128 k-points, with a search for the band edges over many further k-points): 14 s on 4 vCPUs (Intel Xeon).", "Together these used 1.9 vCPU-hours."]}}